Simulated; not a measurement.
{"formula": "Na4Y3CrS8", "space_group": "R-3m", "property": "magnetic ground state among collinear orders", "method": {"name": "r²SCAN", "program": "dft", "known_error": "On insulators without a U in our tests, it told rightly whether a magnet has a net moment or is an antiferromagnet in 124 of 135, missed measured ordered moments by 0.4 μB on average, and gave an order to 9 of 22 that really have none. Its competing phases and elements may have used any of our builds. Put on one zero, their energies agreed within 0.13 meV per atom in nine of ten, but about one magnetic run in fifty ended in another state."}, "notes": ["The moments are spins alone, and a site's is that within a sphere whose radius is about 0.4 of its atom's shortest bond."], "caution": "Some of these results are doubtful; see the notes after them.", "structure": {"cell": {"a": 7.757, "c": 19.83}, "sites": [["Na", "3a", 0, 0, 0], ["Na", "9e", 0.5, 0, 0], ["Y", "9d", 0.5, 0, 0.5], ["Cr", "3b", 0, 0, 0.5], ["S", "6c", 0, 0, 0.2438], ["S", "18h", 0.1553, 0.8447, 0.573]], "relaxed_in": "r²SCAN", "starting_structure": "a calculated one from the Alexandria database"}, "values": {"magnetic_order": "antiferromagnetic", "kind_of_order_is_decided_in_this_method": true, "net_moment_μB_per_formula_unit": 0.0, "site_moments_μB": {"Cr": [2.9, -2.9]}, "list_of_orders": [{"order": "the ground state's order (spins opposed in 2/3 of the Cr–Cr pairs at 7.76 Å and 2/3 at 7.98 Å)", "energy_meV_per_magnetic_atom": -3.3}, {"order": "spins opposed in 2/3 of the Cr–Cr pairs at 7.76 Å and 1/3 at 7.98 Å", "energy_meV_per_magnetic_atom": -2.9}, {"order": "spins opposed in none of the Cr–Cr pairs at 7.76 Å and all at 7.98 Å", "energy_meV_per_magnetic_atom": -1.0}, {"order": "parallel spins", "energy_meV_per_magnetic_atom": 0}]}, "ground_state": {"method": "r²SCAN", "program": "dft", "energy_above_hull_meV_per_atom": 49}, "notes_on_the_results": {"notes": ["By their coarse meshes of k-points, the list's energies can be several meV off.", "Spins are opposed in 2/3 of the Cr–Cr pairs at 7.76 Å and in 2/3 at 7.98 Å. The spins form alternating (012) layers, 5.6 Å apart. With its spins parallel, the net moment is 3.00 μB per formula unit, which counts the spin outside the spheres too.", "This is the lowest state found from five collinear starts. The list's distances and energies, per Cr, are from rougher runs with fewer k-points, on the structure relaxed from parallel spins. With the full k-points, and relaxed only where that promised a gain, this state lies 3.2 meV per Cr below parallel spins. Relaxing this order promised next to no gain, so its structure is the one to which the parallel start relaxed. The list leaves out the state without moments, which lies at +2849.", "Without a U, the gap in r²SCAN of a compound with moments on an open d shell can be several times too narrow."]}}